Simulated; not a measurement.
{"series": "Ions by the loss of Cl from TiCl₃₋ₙ(NMe2)ₙ, in the gas", "what_changes": "the number of Cl ligands that NMe2 replaces, n", "about": "These values are gathered from the members' own records, and the series may have further members that aren't given here. A pair of members is compared in the methods that have both. The methods disagree on it if two put it in opposite orders, each by more than any stated margin, and it's otherwise too close to tell if one is within that margin. Signs are counted likewise. A percentage is null where the mean size is within the margin. Agreement between methods doesn't show that they're right.", "quantities": [{"quantity": "the threshold at 0 K of dissociative attachment, with the electron on what is lost, in eV", "methods_and_checks": ["A threshold is the least energy that an electron has to bring for the parts at rest, with no barrier or resonance calculated, and a negative one means that the step gives out energy. Single points in PySCF, in a triple-zeta basis with diffuse functions (quadruple zeta for CCSD(T)), on ωB97X-D3(BJ) structures, with a shared spin–orbit shift and, unless the value is vertical, zero-point energy. A member may never have been made. Each ion has the lowest form that any start reached. Other isomers weren't searched for, and may lie lower. Thresholds of attachment aren't checked against measurements."], "members": [{"member": "e⁻ + TiCl3 → TiCl2 + Cl⁻", "ωB97M-V": 0.8, "PBE0-D3(BJ)": 0.94, "r²SCAN-D4": 1.13, "B2GP-PLYP-D3(BJ)": 0.96, "CCSD(T)": 1.04}, {"member": "e⁻ + TiCl2(NMe2) → TiCl(NMe2) + Cl⁻", "ωB97M-V": 1.28, "PBE0-D3(BJ)": 1.33, "r²SCAN-D4": 1.41, "B2GP-PLYP-D3(BJ)": 1.45, "CCSD(T)": 1.51}, {"member": "e⁻ + TiCl(NMe2)2 → Ti(NMe2)2 + Cl⁻", "ωB97M-V": 1.56, "PBE0-D3(BJ)": 1.54, "r²SCAN-D4": 1.56, "B2GP-PLYP-D3(BJ)": 1.67}], "agreement": {"margin": 0.05, "all methods": {"on_each_member's_sign": {"agree": 3, "disagree": 0}, "on_each_pair's_order": {"agree": 3, "disagree": 0}}, "PBE0-D3(BJ) against ωB97M-V": {"on_each_member's_sign": {"agree": 3, "disagree": 0}, "on_each_pair's_order": {"agree": 3, "disagree": 0}, "mean_difference": 0.0567, "mean_absolute_difference_as_percent_of_the_mean_size": 5.8, "mean_absolute_difference_in_changes_between_members_as_percent_of_their_mean_size": 21.1}, "r²SCAN-D4 against ωB97M-V": {"on_each_member's_sign": {"agree": 3, "disagree": 0}, "on_each_pair's_order": {"agree": 3, "disagree": 0}, "mean_difference": 0.153, "mean_absolute_difference_as_percent_of_the_mean_size": 12.6, "mean_absolute_difference_in_changes_between_members_as_percent_of_their_mean_size": 43.4}, "B2GP-PLYP-D3(BJ) against ωB97M-V": {"on_each_member's_sign": {"agree": 3, "disagree": 0}, "on_each_pair's_order": {"agree": 3, "disagree": 0}, "mean_difference": 0.147, "mean_absolute_difference_as_percent_of_the_mean_size": 12.1, "mean_absolute_difference_in_changes_between_members_as_percent_of_their_mean_size": 7.9}, "CCSD(T) against ωB97M-V": {"on_each_member's_sign": {"agree": 2, "disagree": 0}, "on_each_pair's_order": {"agree": 1, "disagree": 0}, "mean_difference": 0.235, "mean_absolute_difference_as_percent_of_the_mean_size": 22.6, "mean_absolute_difference_in_changes_between_members_as_percent_of_their_mean_size": 2.1}}}, {"quantity": "the threshold at 0 K of dissociative ionisation, in eV", "methods_and_checks": ["A threshold is the least energy that an electron has to bring for the parts at rest, with no barrier or resonance calculated, and a negative one means that the step gives out energy. Single points in PySCF, in a triple-zeta basis with diffuse functions (quadruple zeta for CCSD(T)), on ωB97X-D3(BJ) structures, with a shared spin–orbit shift and, unless the value is vertical, zero-point energy. A member may never have been made. Each ion has the lowest form that any start reached. Other isomers weren't searched for, and may lie lower. The check that follows covers only the members that are marked as within it. On 16 measured thresholds of dissociative ionisation (of halomethanes, three hydrides and three carbonyls), ωB97M-V is off by a mean of 0.25 eV (2.1%), which passes the limit of 3% that was set beforehand, as do its trends."], "members": [{"member": "e⁻ + TiCl2(NMe2) → TiCl(NMe2)⁺ + Cl + 2 e⁻", "ωB97M-V": 11.56, "PBE0-D3(BJ)": 11.53, "r²SCAN-D4": 11.65, "B2GP-PLYP-D3(BJ)": 11.56, "CCSD(T)": 11.69}, {"member": "e⁻ + TiCl(NMe2)2 → Ti(NMe2)2⁺ + Cl + 2 e⁻", "ωB97M-V": 10.85, "PBE0-D3(BJ)": 10.78, "r²SCAN-D4": 10.9, "B2GP-PLYP-D3(BJ)": 10.83}], "agreement": {"margin": 0.05, "all methods": {"on_each_member's_sign": {"agree": 2, "disagree": 0}, "on_each_pair's_order": {"agree": 1, "disagree": 0}}, "PBE0-D3(BJ) against ωB97M-V": {"on_each_member's_sign": {"agree": 2, "disagree": 0}, "on_each_pair's_order": {"agree": 1, "disagree": 0}, "mean_difference": -0.05, "mean_absolute_difference_as_percent_of_the_mean_size": 0.4, "mean_absolute_difference_in_changes_between_members_as_percent_of_their_mean_size": 5.6}, "r²SCAN-D4 against ωB97M-V": {"on_each_member's_sign": {"agree": 2, "disagree": 0}, "on_each_pair's_order": {"agree": 1, "disagree": 0}, "mean_difference": 0.07, "mean_absolute_difference_as_percent_of_the_mean_size": 0.6, "mean_absolute_difference_in_changes_between_members_as_percent_of_their_mean_size": 5.6}, "B2GP-PLYP-D3(BJ) against ωB97M-V": {"on_each_member's_sign": {"agree": 2, "disagree": 0}, "on_each_pair's_order": {"agree": 1, "disagree": 0}, "mean_difference": -0.01, "mean_absolute_difference_as_percent_of_the_mean_size": 0.1, "mean_absolute_difference_in_changes_between_members_as_percent_of_their_mean_size": 2.8}}}, {"quantity": "the threshold at 0 K of dissociative attachment, with the electron on what remains, in eV", "methods_and_checks": ["A threshold is the least energy that an electron has to bring for the parts at rest, with no barrier or resonance calculated, and a negative one means that the step gives out energy. Single points in PySCF, in a triple-zeta basis with diffuse functions (quadruple zeta for CCSD(T)), on ωB97X-D3(BJ) structures, with a shared spin–orbit shift and, unless the value is vertical, zero-point energy. A member may never have been made. Each ion has the lowest form that any start reached. Other isomers weren't searched for, and may lie lower. Thresholds of attachment aren't checked against measurements."], "members": [{"member": "e⁻ + TiCl2(NMe2) → TiCl(NMe2)⁻ + Cl", "note": "The methods disagree on the spin of TiCl(NMe2)⁻: the quartet is lower in r²SCAN-D4, by up to 0.03 eV. The relaxed TiCl(NMe2)⁻ is taken as the doublet in every method. In the reference determinant of CCSD(T), TiCl(NMe2)⁻ is a mixture of spins (⟨S²⟩ is 1.13, against 0.75 for a pure doublet), which makes CCSD(T) and B2GP-PLYP-D3(BJ) less sure.", "ωB97M-V": 4.08, "PBE0-D3(BJ)": 4.28, "r²SCAN-D4": 4.45, "B2GP-PLYP-D3(BJ)": 4.42, "CCSD(T)": 4.23}, {"member": "e⁻ + TiCl(NMe2)2 → Ti(NMe2)2⁻ + Cl", "note": "In the reference determinant of B2GP-PLYP-D3(BJ), Ti(NMe2)2⁻ is a mixture of spins (⟨S²⟩ is 1.41, against 0.75 for a pure doublet), which makes B2GP-PLYP-D3(BJ) less sure.", "ωB97M-V": 4.75, "PBE0-D3(BJ)": 4.81, "r²SCAN-D4": 4.95, "B2GP-PLYP-D3(BJ)": 5.0}], "agreement": {"margin": 0.05, "all methods": {"on_each_member's_sign": {"agree": 2, "disagree": 0}, "on_each_pair's_order": {"agree": 1, "disagree": 0}}, "PBE0-D3(BJ) against ωB97M-V": {"on_each_member's_sign": {"agree": 2, "disagree": 0}, "on_each_pair's_order": {"agree": 1, "disagree": 0}, "mean_difference": 0.13, "mean_absolute_difference_as_percent_of_the_mean_size": 2.9, "mean_absolute_difference_in_changes_between_members_as_percent_of_their_mean_size": 20.9}, "r²SCAN-D4 against ωB97M-V": {"on_each_member's_sign": {"agree": 2, "disagree": 0}, "on_each_pair's_order": {"agree": 1, "disagree": 0}, "mean_difference": 0.285, "mean_absolute_difference_as_percent_of_the_mean_size": 6.5, "mean_absolute_difference_in_changes_between_members_as_percent_of_their_mean_size": 25.4}, "B2GP-PLYP-D3(BJ) against ωB97M-V": {"on_each_member's_sign": {"agree": 2, "disagree": 0}, "on_each_pair's_order": {"agree": 1, "disagree": 0}, "mean_difference": 0.295, "mean_absolute_difference_as_percent_of_the_mean_size": 6.7, "mean_absolute_difference_in_changes_between_members_as_percent_of_their_mean_size": 13.4}}}]}